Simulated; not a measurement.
{"formula": "C20H16Cl2O4S2", "space_group": "P-1", "property": "spin–orbit splittings at the band edges", "method": {"name": "r²SCAN with spin–orbit coupling", "program": "dft", "known_error": "In our tests on 11 semiconductors with no atom heavier than tellurium, r²SCAN's split-off energies were typically 5% under the measured ones (in Carrier and Wei, arXiv:cond-mat/0403409), while its gaps are usually too narrow, and its spin splittings have had only one test against measurement (Sakano et al., arXiv:1205.3005)."}, "notes": ["The bands, and so the gap, were made self-consistent with spin–orbit coupling, with no atom moved.", "The crystal has an inversion, which with time reversal keeps every level twofold, so no band's spins are split.", "Coordinates of k are in the reciprocal axes of the conventional cell.", "The remaining notes are on the crystal's structure and ground state.", "In a crystal of molecules, the gap in r²SCAN+rVV10 was typically 35 to 45% narrower than by G₀W₀ in our tests."], "values": {"r²SCAN_gap_without_the_coupling_eV": 3.43, "r²SCAN_gap_with_the_coupling_eV": 3.42, "valence_top_at": "near k = (0.44, 0.06, 0.42)", "conduction_bottom_at": "Γ", "valence_spin_splitting_meV": 0, "valence_spin_splitting_coefficient_α_eV_Å": 0, "conduction_spin_splitting_meV": 0, "conduction_spin_splitting_coefficient_α_eV_Å": 0}, "structure": {"cell": {"a": 5.369, "b": 6.845, "c": 12.409, "alpha": 97.71, "beta": 92.68, "gamma": 92.99}, "sites": [["C", "2i", 0.0445, 0.0902, 0.41], ["C", "2i", 0.0401, 0.3014, 0.8091], ["C", "2i", 0.1095, 0.3107, 0.157], ["C", "2i", 0.1097, 0.6368, 0.8925], ["C", "2i", 0.126, 0.8267, 0.5189], ["C", "2i", 0.1672, 0.9227, 0.4279], ["C", "2i", 0.1784, 0.6467, 0.2422], ["C", "2i", 0.1861, 0.4443, 0.8768], ["C", "2i", 0.2541, 0.4543, 0.2259], ["C", "2i", 0.2549, 0.6491, 0.5451], ["H", "2i", 0.0825, 0.1586, 0.3382], ["H", "2i", 0.0989, 0.1513, 0.7958], ["H", "2i", 0.1673, 0.1607, 0.143], ["H", "2i", 0.175, 0.5935, 0.615], ["H", "2i", 0.2416, 0.5295, 0.4772], ["H", "2i", 0.3567, 0.4067, 0.9171], ["H", "2i", 0.4248, 0.4164, 0.2661], ["H", "2i", 0.4536, 0.686, 0.564], ["O", "2i", 0.4242, 0.9893, 0.2618], ["O", "2i", 0.4269, 0.262, 0.6267], ["S", "2i", 0.3689, 0.8317, 0.3256], ["Cl", "2i", 0.2937, 0.8163, 0.976]], "relaxed_in": "r²SCAN+rVV10", "starting_structure": "a measured one from the Crystallography Open Database"}, "ground_state": {"method": "r²SCAN+rVV10", "program": "dft", "energy_above_hull_meV_per_atom": 242, "magnetic_order": "none"}, "notes_on_the_results": {"notes": ["Without the coupling, neither edge is a threefold level that lies clear of the other bands, so no split-off energy is given."]}, "run_times": {"this_property": ["r²SCAN single point, 2 runs (44 atoms): 6 s (24 k-points) and 17 s (96 k-points) on 16 vCPUs (AMD EPYC).", "r²SCAN single point with band energies, 2 runs (44 atoms, 24 k-points): 13 s (bands at 60 k-points) and 17 s (bands at 112 k-points) on 16 vCPUs (AMD EPYC).", "r²SCAN+SOC single point with band energies (44 atoms, 24 k-points, with a search for the band edges over many further k-points): 22 s on 16 vCPUs (AMD EPYC).", "Together these used 20 vCPU-minutes."]}}